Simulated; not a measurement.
{"formula": "MgIr2Si2", "space_group": "I4/mmm", "property": "optical response and colour of a metal", "method": {"name": "r²SCAN", "program": "dft", "known_error": "In our tests on 21 metals, its reflectance near 633 nm missed the measured one by 4 percentage points in the median, but by 19 to 28 in copper, TiN and AuAl₂, and in an earlier test by 38 in VN."}, "notes": ["The spectrum is that of independent particles, without local fields or spin–orbit coupling. The free electrons' damping isn't calculated, but taken as 0.1 eV. The transitions between bands are smeared by 0.1 eV, and their lifetimes, which would smooth peaks and dips, are left out.", "A reflectance is a flat surface's at normal incidence, and the colour is that of its mirror reflection in daylight. They and ε are means over polarisations. The film is free-standing and has that mean ε, and the sunlight is AM1.5G. The sphere is far smaller than the wavelength, and a value for a range is a mean over photon energy.", "The lowest plasmon is taken as the first energy at which ε₁ rises through zero with an ε₂ under 2, or under 5 if that zero is sharp. The strongest peak of energy loss can lie far higher. Over 8 eV ε₁ often grazes zero, so the plasmon can be many eV wide, and another zero could have counted. Its energy hasn't been tested against measurement."], "caution": "The crystal's structure or ground state is in some doubt; see the notes after the results.", "values": {"unscreened_plasma_energy_of_free_electrons_eV": 5.76, "least_unscreened_plasma_energy_over_polarisations_eV": 3.47, "polarisation_of_plasmon_and_onset": "across c", "lowest_plasmon_eV": 20.0, "interband_onset_eV": null, "reflectance_percent": {"450 nm": 57, "550 nm": 57, "633 nm": 56, "650 nm": 56}, "permittivity_at_633_nm": {"ε1": 0.71, "ε2": 21}, "interband_ε2": {"0.5 eV": 30, "0.75 eV": 21, "1 eV": 25, "1.25 eV": 19, "1.5 eV": 13, "2 eV": 21, "3 eV": 12, "5 eV": 5.8}, "colour_CIELAB": {"L*": 80, "a*": -1, "b*": 0, "C*": 1}, "sunlight_absorbed_by_an_opaque_piece_percent": 39, "daylight_through_a_10_nm_film_percent": 22, "width_of_hyperbolic_range_eV": 0.0, "absorption_of_a_small_sphere_in_water_um2_per_um3": {"400 to 700 nm": 16, "700 to 1350 nm": 5.6}, "mean_interband_ε2_from_800_to_2500_nm": 21}, "structure": {"cell": {"a": 3.679, "c": 11.501}, "sites": [["Mg", "2a", 0, 0, 0], ["Ir", "4e", 0, 0, 0.3804], ["Si", "4d", 0, 0.5, 0.25]], "relaxed_in": "r²SCAN", "starting_structure": "a calculated one from the Alexandria database"}, "ground_state": {"method": "r²SCAN", "program": "dft", "energy_above_hull_meV_per_atom": 87, "magnetic_order": "none"}, "notes_on_the_results": {"notes": ["The free electrons' plasma energy is 5.76 eV (6.6 across c and 3.5 along c). The plasmon is given for light polarised across c, where the crystal conducts best. That polarisation's ε₁ first rises through zero at 4.69 eV, but with an ε₂ of 4.0 that is too damped to count as a plasmon. With such a loss a zero counts only if its width is under a fifth of its energy, and this one's width is 2.36 eV. The lowest zero that is sharp, or has little loss, is the plasmon at 20.00 eV.", "Up to 8 eV, the mean ε₂ of the transitions between bands has a local peak of 21 at 2.0 eV. For light polarised across c, the ε₂ of the transitions between bands is already over 1 at 0.3 eV, the lowest energy that is looked at, so no onset is given. A clear window, in which it stays under 1 just above the plasmon, is looked for only where the plasmon lies under 5 eV.", "At 633 nm, by axis, ε is −4.8 + 21i across c and 12 + 21i along c. Depending on the polarisation, it reflects 59% across c and 50% along c, a contrast of 10 points by the unrounded values.", "Between 0.5 and 5 eV, a small sphere of it in water absorbs with its most prominent peak at 4.27 eV, where its cross-section for each volume is 65 μm² per μm³ and ε is −1.5 + 4.6i for the polarisation that absorbs most. The sphere's plasmon needs ε₁ near −3.5 and a small ε₂.", "From 0.65 eV to 3.15 eV, ε₁ is negative for one polarisation and positive for another, and that is the widest of several such stretches. But to count as hyperbolic it has to be larger in size than ε₂ in both, and no such range is 0.05 eV wide. Within that stretch it comes nearest at 1.44 eV, where ε is −10 + 15i across c and 7.3 + 9.6i along c.", "The remaining notes are on the crystal's structure and ground state.", "Another structure of this formula, one from Alexandria in space group P4/nmm, lies 59 meV per atom below the crystal."]}, "run_times": {"this_property": ["r²SCAN single point with independent-particle optics (5 atoms, 800 k-points, 400-point k-mesh for the optics, 63 bands, k·p interpolation between the k-points): 40 s on 4 vCPUs (Intel Xeon)."]}}